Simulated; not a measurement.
{"formula": "Ra2SrReO6", "space_group": "R-3", "property": "refractive index and optical absorption", "method": {"name": "r²SCAN by independent particles, moved to HSE06's gap, without excitons, local fields, phonons or spin–orbit coupling", "program": "dft", "known_error": "Our tests don't cover a spectrum that fails its checks."}, "notes": ["Coordinates of k are in the reciprocal axes of the conventional cell.", "The remaining notes are on the crystal's structure and ground state.", "Nearly all the compounds of Ra from which the hull is built are copies of like elements' compounds, so a missing competing phase is likelier than usual.", "The magnetic orders were compared without spin–orbit coupling, which is strong on Re, and can change which is lowest.", "r²SCAN can choose the wrong magnetic order, or give one to a crystal that really has none."], "caution": "Some of these results are doubtful; see the notes after them.", "values": {"refractive_index_at_589_nm": null, "onset_of_direct_absorption_at_1_per_μm_eV": null}, "structure": {"cell": {"a": 6.146, "c": 14.893}, "sites": [["Ra", "6c", 0, 0, 0.2505], ["Sr", "3a", 0, 0, 0], ["Re", "3b", 0, 0, 0.5], ["O", "18f", 0.0379, 0.4932, 0.2401]], "relaxed_in": "r²SCAN", "starting_structure": "a guess, made by putting other elements into another crystal's structure, with its cell estimated from like compounds, by learned potentials and a fit to DFT's volumes"}, "ground_state": {"method": "r²SCAN", "program": "dft", "energy_above_hull_meV_per_atom": 0, "magnetic_order": "ferromagnetic", "kind_of_order_is_decided_in_this_method": false}, "notes_on_the_results": {"notes": ["The unshifted direct gap is under 0.15 eV. The dipoles grow as one over that gap, and a shift doesn't shrink them, so the absorption near the edge can be far too high. So none of the figures in these notes is given as a value.", "Optical spectrum by independent particles, in the DFT code with r²SCAN, without excitons, local fields, phonons or spin–orbit coupling. Every transition is moved up by 1.19 eV, which makes the least direct gap 1.31 eV, as in HSE06. The band gap in HSE06 is 1.17 eV, and without phonons nothing is absorbed between the two.", "The transition across r²SCAN's least direct gap, at a point near k = (0.28, 0.1, 0.11), is weak: its Kane energy 2|p|²/m is 0.14 eV, as a mean over polarisations (0.03 across c and 0.36 along c). No transition at that point up to 3.0 eV higher has a mean Kane energy of 1 eV. But absorption is strong just above that gap, from transitions at other k-points, so this one doesn't describe the edge, which is given no Kane energy.", "Averaged over polarisations, absorption reaches 1 per μm (10⁴ cm⁻¹) at 1.31 eV, which is 0.14 eV above the band gap of 1.17 eV, and 10 per μm at 1.31 eV. At 589 nm (2.10 eV) it is 32 per μm.", "Up to 8 eV, the mean ε₂, smoothed by 0.1 eV, has peaks of 38 at 1.5 eV and 5.9 at 5.3 eV.", "With the ions held, the mean permittivity is 10.66 in the static limit, for a long-wave index of 3.26 and a birefringence of 0.689. At 589 nm the mean refractive index is 0.04 (0.06 across c and 0.02 along c), with a birefringence of 0.040. That photon's energy lies above the direct gap, so the index there is the real part of a complex one, and can change fast with the wavelength. The mean index rises by 0.9496 from 656 to 486 nm, for an Abbe number of -1.0, which doesn't count, since the crystal absorbs at or near those wavelengths.", "Sunlight (AM1.5G) offers 41.5 mA/cm² above the band gap of 1.17 eV, of which a film 500 nm thick on a mirror, with no reflection at its front, absorbs 26.9 by direct transitions. With only the radiative loss of a perfect absorber with that gap, the film's efficiency would be 21.4%.", "The shift exceeds the gap that it corrects, so the strength of the absorption near the edge is uncertain. In a magnet one shift for all transitions is crude, and those within an ion's own shell, which colour many such crystals, are missing. If p, d or f levels of Re form a band edge, spin–orbit coupling mixes them, which can brighten a weak or forbidden transition, though not one that parity forbids.", "HSE06 can hold up moments and open a false gap in a compound of a 4d or 5d metal that is really a metal, as many ruthenates and molybdates are.", "The remaining notes are on the crystal's structure and ground state.", "The magnetic order is undecided, since the lowest states are too close to rank with confidence.", "The Re ions lie on a symmetry axis and, by a rough count from the net moment, may have their d level partly filled, and no run started from a Jahn–Teller distortion that alternates from ion to ion. So r²SCAN could have missed a gap that needs such a distortion, or an order of the orbitals or charges.", "Without a U, the gap in r²SCAN of a compound with moments on an open d shell can be several times too narrow."]}, "run_times": {"this_property": ["HSE06 single point with band energies (10 atoms, 50 k-points, bands at 7 k-points, spin-polarised): 46 s on 16 vCPUs (Intel Xeon).", "r²SCAN single point with independent-particle optics, 2 runs (10 atoms, 8×8×8 k-mesh, spin-polarised): 70 s (1 k-point for the optics, 33 empty bands) and 2.7 min (54 empty bands, k·p interpolation between the k-points) on 16 vCPUs.", "Together these used 74 vCPU-minutes."]}}